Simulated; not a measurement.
{"formula": "Zr6NbAu", "space_group": "I4/mmm", "property": "electric field gradients and quadrupole couplings", "method": {"name": "r²SCAN", "program": "dft", "known_error": "These runs use's own PAW data, which differ from the ground state's."}, "notes": ["The gradients are for atoms at rest. Vzz is the tensor's principal value of largest size. A coupling is the size of eQVzz/h, for the isotope's tabulated quadrupole moment Q (Stone, IAEA, INDC(NDS)-0833, 2021). A site's number counts its element's sites in the structure's order.", "Spin–orbit coupling is left out, which can move the gradients at and beside Au. In our tests it moved some heavy elements' by next to nothing, and Bi's in Bi₂Se₃ by over half."], "caution": "Some of these results are doubtful; see the notes after them.", "structure": {"cell": {"a": 4.755, "c": 15.19}, "sites": [["Zr", "4e", 0, 0, 0.241], ["Zr", "8g", 0, 0.5, 0.1141], ["Nb", "2a", 0, 0, 0], ["Au", "2b", 0, 0, 0.5]], "relaxed_in": "r²SCAN", "starting_structure": "a calculated one from the Alexandria database"}, "values": {"sites": {"Zr1": {"Vzz_1e21_V_per_m2": 1.31, "asymmetry": 0.0, "isotope": "91Zr", "quadrupole_coupling_size_MHz": 5.57, "highest_NQR_line_MHz": 1.67}, "Zr2": {"Vzz_1e21_V_per_m2": 2.45, "asymmetry": 0.34, "isotope": "91Zr", "quadrupole_coupling_size_MHz": 10.4, "highest_NQR_line_MHz": 3.06}, "Nb": {"Vzz_1e21_V_per_m2": -5.22, "asymmetry": 0.0, "isotope": "93Nb", "quadrupole_coupling_size_MHz": 40.4, "highest_NQR_line_MHz": 6.73}, "Au": {"Vzz_1e21_V_per_m2": 1.86, "asymmetry": 0.0, "Vzz_axis": "along c", "isotope": "197Au", "quadrupole_coupling_size_MHz": 24.6, "highest_NQR_line_MHz": 12.3}}}, "ground_state": {"method": "r²SCAN", "program": "dft", "energy_above_hull_meV_per_atom": 103, "magnetic_order": "none"}, "notes_on_the_results": {"notes": ["By Löwdin's projections in the DFT code, Au's d orbitals hold 9.49 electrons, and dxy + dx²−y² − (dxz + dyz)/2 − dz² is −0.03, with z along the axis of Vzz. These counts move charge from anions to cations, so they compare only between sites with like neighbours, and to about 0.03 electron. A positive imbalance makes Vzz more positive, but uneven p orbitals, which aren't counted, often outweigh it.", "The gradient at Au is less sure than the known error says. Those of linear gold(I) were 11 to 38% too small, and those of square-planar gold(III) up to 1.9 mm/s off, most of all where the measured one is near zero.", "At Zr1, Zr2 and Nb, a coarser mesh of k-points may change the gradient by up to a quarter, or by 0.04 × 10²¹ V/m² where it is small."]}, "run_times": {"this_property": ["r²SCAN single point with electric field gradients (8 atoms, 2,304 k-points): 95 s on 4 vCPUs (Intel Xeon).", "r²SCAN single point with electric field gradients on a coarser k-mesh as a check (8 atoms, 1,125 k-points): 69 s on 4 vCPUs (Intel Xeon).", "r²SCAN single point (8 atoms, 512 k-points): 20 s on 4 vCPUs (AMD EPYC).", "Together these used 12 vCPU-minutes."]}}